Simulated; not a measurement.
{"title": "A matched pair for the selective deposition of HfO₂: HfCp(NMe₂)₃, with iPrOH as the inhibitor, on Cu(111) and on SiO₂", "precursor": "HfCp(NMe₂)₃ [(cyclopentadienyl)tris(dimethylamido)hafnium]", "inhibitor": "iPrOH [isopropanol]", "co-reactant": "H₂O [water]", "series": ["Selective deposition: HfCp(NMe₂)₃ [(cyclopentadienyl)tris(dimethylamido)hafnium], after each inhibitor, on two surfaces. The first is bare Cu(111), and the second is amorphous SiO₂ with 4.1 OH per nm²"], "method": "Plane-wave PAW DFT, on periodic slabs. Learned potentials quenched any glass and proposed the poses and paths, and r²SCAN+rVV10 refined the lowest, so it gives the structures, bond lengths and charges. The other functionals' energies are single points on those structures, with hybrids only where the slab has a gap. A lower pose or path may exist, and only a few sorts of first reaction were searched. On a layer those were up to three sorts at what is left of the surface, and one attack on the inhibitor.", "known_errors": "Such calculations failed our test of whether they predict a measured selectivity. A kinetic rule, which we fixed beforehand, turned their energies into a call of growth on one surface, on the other, or with no selectivity. It was right for 22 of 50 published cases (44%), where always saying “no selectivity” is right for 25. Of the 25 selective cases it got 6 and had 3 backwards, and it called 9 of the other 25 selective. Where all the functionals agreed it was right for 19 of 38. On 24 further cases it got 11, as does that same guess. This tests the slabs, the energies and that rule together, and says nothing of any one energy's accuracy. The simpler comparisons of rates that are given here weren't tested themselves, and neither they nor the methods' agreement should be read as a forecast of whether or where a film grows. Each surface is one small, ideal patch, which is taken to stay as it is. A rate is that of the most reactive site that was found, however scarce, so a face with few such sites can seem as reactive as one with many. Steps, grain boundaries, dirt, later reactions, the precursor's decomposition in the gas and the growth of nuclei are left out, so a ratio of first steps' rates isn't a film's selectivity. This method's transition states missed our check against measurements: r²SCAN+rVV10 put 18 of 19, mostly of small molecules on silicon and metals, lower against the gas than experiments do, and was off by 0.38 eV on average (76% of their mean size, or 3.7 decades in a rate at 250 °C), and rev-vdW-DF2 by 0.30 eV (59%). A second check judged r²SCAN+rVV10's mean errors by pass marks that we fixed beforehand. Its measurements are mostly of small molecules, and its desorptions mostly of weakly bound ones, near 200 K. The 55 free-energy barriers to desorption from metals were 22% off, mostly too high, which passes, but is no better than guessing one value for all (rev-vdW-DF2 was 30% off, mostly too low, and misses). Without Au and Ag r²SCAN+rVV10's error is 32%, which would miss. The 31 on bare oxides and graphite were 18% off, which passes (rev-vdW-DF2 was 29% off, and misses). The 20 prefactors of desorption were 1.5 decades off, mostly too high, which only just passes, but is no better than guessing one value for all. The 16 free-energy barriers to a first reaction on metals were 26% off, mostly too low, which misses (rev-vdW-DF2 was 26% off, mostly too low, and misses). The 14 free-energy barriers to a layer's decomposition on metals were 51% off, mostly too high, which misses, and is no better than guessing one value for all (rev-vdW-DF2 was 50% off, and misses). The worst was four times too high, in a perfect layer that left its fragments no free site, and 3 more layers gave no value. The 10 chances that a precursor reacts at a collision were 4.2 decades off, too high in 8, which misses, and is no better than guessing one value for all (rev-vdW-DF2 was 4.0 decades off, too high in 8, and misses). About half of those references are our estimates from the dose that saturates a face, whereas the calculation is for its best site. The 12 chances that H₂ or CH₄ reacts at a collision with a metal were 1.6 decades off, too high in 12, which passes (rev-vdW-DF2 was 1.0 decades off, too high in 10, and passes). The 43 full layers' densities were 27% off, which misses. On metals the outcome was right for 42 of 43 molecules that react on heating, and 18 of 27 that leave whole, which misses. Another 5 of its slowest cases hadn't ended. No rate was checked for a precursor of Mo, Ru or Hf, on a native oxide, or for any precursor on a layer. The SiO₂ slab isn't in its lowest form. The values here count from the slab as it was prepared, unless they say otherwise.", "definitions": "Energies are electronic ones, in eV, with no zero-point term. A binding energy, a top and a reaction energy count from the surface and the molecule apart, and are negative where they lie lower. A reaction's top is its highest saddle, or what stands in for one, and its products may lie higher still. Its barrier is that top above the whole molecule's bound state, as it's given. No barrier was searched between that state and the gas or a path's start, so the desorption barrier is taken as the binding's size. A reaction's values are those of the site where its path was followed, and its product may lie lower at another. A table of the fastest reaction's rates takes each method's own fastest at each temperature. But on a layer each reaction's way in from the gas was followed too, and gives the top where it's the harder step. A layer's loss counts from the intact layer, with any co-reactant apart. It's that of one of the better-held molecules, so a weaker one may go sooner, and the last ones later. A method that has no value for it is given r²SCAN+rVV10's in the fates. Those and the uptakes are a freshly dosed layer's, before any co-reactant. A star marks what is bound to the surface, and ·H a molecule or ligand that has taken up a hydrogen.", "rates": {"about": "Rates are by transition-state theory, from each named method's energies on r²SCAN+rVV10's structures, with a value for each temperature. The spread is the range of the methods' logarithms. rev-vdW-DF2 and optB88-vdW are close kin, so their agreement shows little. Gases are ideal, with their translation, rigid rotation, symmetry number and spin. Calculated vibrations are r²SCAN+rVV10's harmonic ones, of the whole molecule and of the surface's light atoms that it engages. A small imaginary one counts as real, and any under 50 cm⁻¹ is raised to that. Estimated vibrations come from a rule of ours, which turns a gas's rigid motions into soft vibrations and is fitted to calculated ones, so their prefactors are only typical ones. On 919 calculated states, most of them outside that fit, it misses the free energy's thermal part by 12% on average (about 13-fold in a rate at 280 °C), and by far more with bulky ligands, so it's shifted to match a like calculated state where there is one. For a bulky precursor that is bonded or reacting on an insulator's layer, that shift instead comes from fits of ours to how tightly its structure is held, made on about 4,000 calculated states. With each face left out in turn, they miss those states' thermal part by 5% on average (about threefold in a rate at 250 °C). They're less sure in the most crowded states, and at a top that is no saddle. On a conductor's layer the same fits are used, and are less sure, since they were made on insulators. They're corrected there by half of their mean miss on the clean face, for that precursor or else for others. Every site is taken to cover 0.2 nm², to match the calculated one, to ignore its neighbours and to trap each molecule that strikes it while it's empty. Desorption follows from that by detailed balance. “At once” marks a constant over kT/h, about 10¹³ s⁻¹, where this theory fails and no spread is given. A reaction's rate is how fast an unreacted site is converted for good, if that were its only reaction. A product can fall back until its by-product leaves, or until a further step uses it up, which is assumed to take a second. Only the time that a site spends unreacted is counted, so a rate can exceed that step's. A layer's group that leaves as a molecule counts as lost only once it's in the gas. An H atom that splits off an arriving molecule on a metal is assumed not to return. The rate includes the wait for a molecule, so it can't exceed the collisions, and methods that all reach that limit may still differ on the barrier. Tunnelling, other conformers and a weakly bound molecule's free gliding are left out, so the spread isn't the whole error. These are single steps on an ideal face, and not rates of growth.", "celsius": [150, 250, 350], "pressures_Pa": {"precursor": 10, "inhibitor": 100, "co-reactant": 100}}, "surfaces": {"Cu(111)": {"is": "bare Cu(111)", "work_function_eV": {"r²SCAN+rVV10": 4.93}}, "SiO₂": {"is": "amorphous SiO₂ with 4.1 OH per nm²", "note": "This is one patch of 1.5 nm² of one glass, whose sites differ from each other and from other patches'. It has strained small rings, and hollows about 5 Å deep.", "slab's_band_edges_from_the_vacuum_eV": {"r²SCAN+rVV10": {"highest_filled": -8.15, "lowest_empty": -1.93}, "HSE06-D3(BJ)": {"highest_filled": -9.09, "lowest_empty": -1.75}}}}, "precursor_on_the_clean_surfaces": {"Cu(111)": {"cell": "0.88 nm², 64 atoms before the gas, 4×4 k-points and 510 eV", "doubts": ["Some of these results are doubtful; see the notes after them."], "whole_molecule": {"held_by": "3 bonds between its N and the face's Cu and 3 bonds between its Hf and the face's Cu", "shortest_distances_Å": {"its N to the face's Cu": 2.24, "its Hf to the face's Cu": 3.09}, "its_most_stretched_bond": "Hf–N, by 4%", "bader_charge_of_the_bound_molecule_e": 0.0, "binding_energy_eV": {"r²SCAN+rVV10": -1.37, "rev-vdW-DF2": -0.8, "optB88-vdW": -1.01, "spread": "0.57 eV (42%)"}, "vibrations": "calculated", "desorption": {"log10_prefactor_per_second_at_250_C": 21.4, "log10_rate_constant_per_second": {"r²SCAN+rVV10": [5.9, 8.9, 10.8], "rev-vdW-DF2": [12.6, "at once", "at once"], "optB88-vdW": [10.1, 12.3, "at once"], "spread": [6.7, null, null]}}}, "fastest_reaction_by_r²SCAN+rVV10_at_250_C": {"equation": "HfCp(NMe₂)₃ → C₁₁H₂₂HfN₃* + H*, by C–H scission", "doubts": ["Some of these results are doubtful; see the notes after them."], "sort": "scission of one of its C–H bonds", "lengths_at_its_top_Å": {"C–H, parting": 1.83}, "bader_charge_of_the_gas's_atoms_at_its_end_e": 0.03, "barrier_eV": {"r²SCAN+rVV10": 0.72, "rev-vdW-DF2": 0.46, "optB88-vdW": 0.47, "spread": "0.26 eV (36%)"}, "reaction_energy_eV": {"r²SCAN+rVV10": -0.87, "rev-vdW-DF2": -0.5, "optB88-vdW": -0.7, "spread": "0.37 eV (43%)"}, "vibrations": "calculated", "log10_prefactor_per_second_at_250_C": 15.0, "notes_on_the_results": {"doubts": ["By r²SCAN+rVV10 at 250 °C its H could return within a second, so its rate holds only if that H is carried off."]}}, "log10_rate_of_the_fastest_reaction_per_site_per_second": {"r²SCAN+rVV10": [4.1, 3.9, 3.3], "rev-vdW-DF2": [2.5, 1.6, 0.9], "optB88-vdW": [4.0, 3.3, 2.5], "spread": [1.6, 2.3, 2.4]}, "other_reactions": [{"equation": "HfCp(NMe₂)₃ → Hf(C₅H₅)(NMe₂)₂* + NMe₂*", "doubts": ["Some of these results are doubtful; see the notes after them."], "r²SCAN+rVV10": {"reaction_energy_eV": -1.3}, "notes_on_the_results": {"doubts": ["At 250 °C its product mostly falls back.", "On its path the molecule comes near its periodic image, so the values include that contact."]}}, {"equation": "HfCp(NMe₂)₃ → Hf(NMe₂)₃* + C₅H₅*", "doubts": ["Some of these results are doubtful; see the notes after them."], "r²SCAN+rVV10": {"reaction_energy_eV": -1.75}, "notes_on_the_results": {"doubts": ["Another proposed path, which might be lower, came to nothing in DFT.", "On its path the molecule comes near its periodic image, so the values include that contact.", "Its reaction energy is that of a lower form of the product, to which no way was calculated."]}}], "notes_on_the_results": {"doubts": ["The bound molecule comes within 2.3 Å of its periodic image, so its energy includes that contact."]}}, "SiO₂": {"cell": "1.45 nm², 101 atoms before the gas, 1×1 k-points and 540 eV", "doubts": ["Some of these results are doubtful; see the notes after them."], "whole_molecule": {"held_by": "1 hydrogen bond between its N and the face's H", "shortest_distances_Å": {"its N to the face's H": 1.6}, "its_most_stretched_bond": "Hf–N, by 5%", "bader_charge_of_the_bound_molecule_e": 0.15, "binding_energy_eV": {"r²SCAN+rVV10": -1.3, "rev-vdW-DF2": -1.15, "optB88-vdW": -1.51, "HSE06-D3(BJ)": -1.37, "ωB97M-V": -1.32, "spread": "0.36 eV (28%)"}, "vibrations": "calculated", "desorption": {"log10_prefactor_per_second_at_250_C": 20.6, "log10_rate_constant_per_second": {"r²SCAN+rVV10": [6.2, 9.0, 10.9], "rev-vdW-DF2": [8.0, 10.4, 12.0], "optB88-vdW": [3.7, 6.9, 9.1], "HSE06-D3(BJ)": [5.4, 8.3, 10.3], "ωB97M-V": [6.0, 8.8, 10.7], "spread": [4.3, 3.5, 2.9]}}}, "fastest_reaction_by_r²SCAN+rVV10_at_250_C": {"equation": "O–H* + HfCp(NMe₂)₃ → O–Hf(C₅H₅)(NMe₂)₂* + HNMe₂", "sort": "exchange of its NMe₂ with the face's O–H", "lengths_at_its_top_Å": {"O–H, parting": 1.85, "H–N, forming": 1.02, "Hf–O, forming": 2.92}, "barrier_eV": "Its top lies below the bound state that is given.", "reaction_energy_with_the_by_product_in_the_gas_eV": {"r²SCAN+rVV10": -1.74, "rev-vdW-DF2": -1.66, "optB88-vdW": -1.95, "HSE06-D3(BJ)": -1.9, "ωB97M-V": -1.85, "spread": "0.29 eV (17%)"}, "desorption_barrier_of_the_by_product_eV": {"r²SCAN+rVV10": 0.58, "rev-vdW-DF2": 0.46, "optB88-vdW": 0.57, "HSE06-D3(BJ)": 0.44, "ωB97M-V": 0.62, "spread": "0.18 eV (31%)"}, "vibrations": "calculated"}, "log10_rate_of_the_fastest_reaction_per_site_per_second": {"r²SCAN+rVV10": [4.1, 4.1, 4.0], "rev-vdW-DF2": [4.1, 4.1, 4.0], "optB88-vdW": [4.1, 4.1, 4.0], "HSE06-D3(BJ)": [4.1, 4.1, 4.0], "ωB97M-V": [4.1, 4.1, 4.0], "spread": [0.0, 0.0, 0.0]}, "other_reactions": [{"equation": "O–H* + HfCp(NMe₂)₃ → O–Hf(NMe₂)₃* + CpH", "doubts": ["Some of these results are doubtful; see the notes after them."], "r²SCAN+rVV10": {"reaction_energy_with_the_by_product_in_the_gas_eV": -0.67}, "notes_on_the_results": {"doubts": ["Another proposed path, which might be lower, came to nothing in DFT."]}}], "notes_on_the_results": {"doubts": ["One of its paths starts from a minimum at about -1.8 eV in r²SCAN+rVV10, which lies below the bound molecule but wasn't counted as whole. A molecule that settles there is held more firmly, and may face higher barriers, than is given."]}}}, "inhibitor_on_the_clean_surfaces": {"Cu(111)": {"cell": "0.88 nm², 64 atoms before the gas, 4×4 k-points and 540 eV", "whole_molecule": {"held_by": "1 bond between its O and the face's Cu", "shortest_distances_Å": {"its O to the face's Cu": 2.18}, "bader_charge_of_the_bound_molecule_e": 0.0, "binding_energy_eV": {"r²SCAN+rVV10": -0.71, "rev-vdW-DF2": -0.52, "optB88-vdW": -0.6, "spread": "0.19 eV (27%)"}, "vibrations": "calculated", "desorption": {"log10_prefactor_per_second_at_250_C": 16.2, "log10_rate_constant_per_second": {"r²SCAN+rVV10": [8.8, 10.2, 11.2], "rev-vdW-DF2": [11.1, 12.1, 12.7], "optB88-vdW": [10.1, 11.3, 12.1], "spread": [2.3, 1.9, 1.5]}}}, "fastest_reaction_by_r²SCAN+rVV10_at_250_C": {"equation": "iPrOH → OiPr* + H*, by O–H scission", "doubts": ["Some of these results are doubtful; see the notes after them."], "sort": "scission of its O–H bond", "lengths_at_its_top_Å": {"O–H, parting": 1.37}, "bader_charge_of_the_gas's_atoms_at_its_end_e": -0.89, "barrier_eV": {"r²SCAN+rVV10": 1.05, "rev-vdW-DF2": 1.11, "optB88-vdW": 1.15, "spread": "0.10 eV (10%)"}, "vibrations": "calculated", "log10_prefactor_per_second_at_250_C": 12.8, "notes_on_the_results": {"doubts": ["By r²SCAN+rVV10 at 250 °C its H could return within a second, so its rate holds only if that H is carried off.", "Its reaction energy is that of a lower form of the product, to which no way was calculated."]}}, "log10_rate_of_the_fastest_reaction_per_site_per_second": {"r²SCAN+rVV10": [-0.8, -0.4, 0.0], "rev-vdW-DF2": [-3.8, -2.7, -2.0], "optB88-vdW": [-3.3, -2.3, -1.6], "spread": [3.0, 2.3, 2.0]}, "other_reactions": [{"equation": "iPrOH → C₃H₇O* + H*, by C–H scission", "doubts": ["Some of these results are doubtful; see the notes after them."], "notes_on_the_results": {"doubts": ["Its reaction energy is that of a lower form of the product, to which no way was calculated."]}}]}, "SiO₂": {"cell": "1.45 nm², 101 atoms before the gas, 1×1 k-points and 540 eV", "whole_molecule": {"held_by": "1 hydrogen bond between its O and the face's H and 1 hydrogen bond between its H and the face's O", "shortest_distances_Å": {"its O to the face's H": 1.59, "its H to the face's O": 1.89}, "bader_charge_of_the_bound_molecule_e": 0.05, "binding_energy_eV": {"r²SCAN+rVV10": -1.09, "rev-vdW-DF2": -1.05, "optB88-vdW": -1.22, "HSE06-D3(BJ)": -1.11, "ωB97M-V": -1.06, "spread": "0.17 eV (16%)"}, "vibrations": "calculated", "desorption": {"log10_prefactor_per_second_at_250_C": 17.3, "log10_rate_constant_per_second": {"r²SCAN+rVV10": [5.5, 7.8, 9.3], "rev-vdW-DF2": [5.9, 8.1, 9.6], "optB88-vdW": [3.9, 6.5, 8.2], "HSE06-D3(BJ)": [5.2, 7.5, 9.1], "ωB97M-V": [5.8, 8.0, 9.5], "spread": [2.0, 1.6, 1.4]}}}, "fastest_reaction_by_r²SCAN+rVV10_at_250_C": {"equation": "OH* + iPrOH → OiPr* + H₂O", "sort": "condensation of its O–H with the face's O–H group", "lengths_at_its_top_Å": {"O–H, parting": 1.16, "Si–O, forming": 1.79, "H–O, forming": 1.2}, "barrier_eV": {"r²SCAN+rVV10": 1.44, "rev-vdW-DF2": 1.44, "optB88-vdW": 1.55, "HSE06-D3(BJ)": 1.63, "ωB97M-V": 1.59, "spread": "0.19 eV (13%)"}, "reaction_energy_with_the_by_product_in_the_gas_eV": {"r²SCAN+rVV10": -0.15, "rev-vdW-DF2": -0.14, "optB88-vdW": -0.22, "HSE06-D3(BJ)": -0.16, "ωB97M-V": -0.19, "spread": "0.08 eV (53%)"}, "desorption_barrier_of_the_by_product_eV": "The products lie under 0.1 eV higher apart than where the path ended, which may be a strained state.", "vibrations": "calculated", "log10_prefactor_per_second_at_250_C": 11.5}, "log10_rate_of_the_fastest_reaction_per_site_per_second": {"r²SCAN+rVV10": [-3.1, -3.1, -2.7], "rev-vdW-DF2": [-3.6, -3.6, -3.1], "optB88-vdW": [-3.8, -2.9, -2.5], "HSE06-D3(BJ)": [-4.0, -4.3, -4.1], "ωB97M-V": [-4.0, -3.9, -4.1], "spread": [0.9, 1.4, 1.6]}, "other_reactions": [{"equation": "iPrOH → OiPr* + H*, by O–H scission, opening one of the face's Si–O bonds", "doubts": ["Some of these results are doubtful; see the notes after them."], "notes_on_the_results": {"doubts": ["At 250 °C its product mostly falls back.", "A stretch of its way has no located saddle, and a higher one may lie there.", "A path with a saddle 0.37 eV lower was passed over, for its poorer product or its other stages."]}}]}}, "inhibitor_layers": {"Cu(111)": {"form": "a layer of C₃H₇O from iPrOH, held by O–Cu bonds (iPrOH → C₃H₇O* + ½ H₂)", "molecules_in_the_cell": 5, "molecules_per_nm2": 3.4, "height_Å": 4.3, "bonds_to_the_face": {"O–Cu": {"for_each_molecule": 3.0, "mean_Å": 2.02}}, "share_of_the_face_hidden_from_above": 0.8, "widest_opening_from_above_Å": 2.2, "widest_opening_with_one_missing_Å": 3.7, "energy_of_adding_the_first_eV": {"r²SCAN+rVV10": -0.74, "rev-vdW-DF2": -0.42, "optB88-vdW": -0.52, "spread": "0.32 eV (43%)"}, "loss_by_heat": {"equation": "C₃H₇O* → C₃H₆O + H*", "top_eV": {"r²SCAN+rVV10": 1.18, "rev-vdW-DF2": 1.12, "optB88-vdW": 1.17, "spread": "0.06 eV (5%)"}, "reaction_energy_with_the_by_product_in_the_gas_eV": {"r²SCAN+rVV10": 1.11, "rev-vdW-DF2": 0.87, "optB88-vdW": 1.04, "spread": "0.24 eV (22%)"}, "vibrations": "calculated", "log10_rate_per_molecule_per_second": {"r²SCAN+rVV10": [1.7, 4.0, 5.6], "rev-vdW-DF2": [2.4, 4.5, 6.0], "optB88-vdW": [1.7, 4.0, 5.6], "spread": [0.7, 0.5, 0.4]}}, "loss_by_H₂O": {"equation": "C₃H₇O* + H₂O → iPrOH + OH*", "top_eV": {"r²SCAN+rVV10": -0.23, "rev-vdW-DF2": -0.2, "optB88-vdW": -0.25, "spread": "0.05 eV (22%)"}, "note": "In r²SCAN+rVV10 its top is crossed far faster than this, and the rate is set by the escape of what leaves.", "reaction_energy_with_the_by_product_adsorbed_eV": {"r²SCAN+rVV10": -0.36, "rev-vdW-DF2": -0.27, "optB88-vdW": -0.31, "spread": "0.09 eV (25%)"}, "reaction_energy_with_the_by_product_in_the_gas_eV": {"r²SCAN+rVV10": 0.53, "rev-vdW-DF2": 0.46, "optB88-vdW": 0.58, "spread": "0.12 eV (23%)"}, "vibrations": "calculated", "log10_rate_per_molecule_per_second": {"r²SCAN+rVV10": [1.1, 2.3, 3.0], "rev-vdW-DF2": [2.0, 3.0, 3.5], "optB88-vdW": [0.6, 1.9, 2.7], "spread": [1.4, 1.1, 0.8]}}}, "SiO₂": {"form": "a layer of C₃H₇O and H from iPrOH, held by O–Si bonds, in which each molecule has opened one of the face's own bonds (iPrOH → C₃H₇O* + H*)", "doubts": ["Some of these results are doubtful; see the notes after them."], "molecules_in_the_cell": 2, "molecules_per_nm2": 1.4, "height_Å": 3.8, "bonds_to_the_face": {"O–Si": {"for_each_molecule": 1.0, "mean_Å": 1.61}}, "hydrogen_bonds": {"the face's O–H to its O": {"for_each_molecule": 0.5, "mean_Å": 1.75}}, "share_of_the_face_hidden_from_above": 0.33, "widest_opening_from_above_Å": 7.3, "widest_opening_with_one_missing_Å": 10.6, "face's_protons_left_in_the_cell": {"O–H": 8}, "energy_of_adding_the_first_eV": {"r²SCAN+rVV10": -1.43, "rev-vdW-DF2": -1.35, "optB88-vdW": -1.52, "HSE06-D3(BJ)": -1.41, "ωB97M-V": -1.42, "spread": "0.17 eV (12%)"}, "notes_on_the_results": {"doubts": ["By r²SCAN+rVV10 this form wouldn't be taken up in 100 s at 100 Pa and then stay for a second, between 100 and 300 °C, so the layer may not form.", "The layer that we call full hides 33% of the face, not counting the face's own groups, and has an opening 7.3 Å wide. One more molecule can be added, and only our criterion on its energy stops the layer there.", "Its first molecule's energy is -1.43 eV in r²SCAN+rVV10, where the separate calculation of its reactions on the clean face gave -0.89, at another site or in another pose or cell.", "The layer with a hole lies 0.8 eV above the best packing of as many molecules, and one of its face's atoms is 3.2 Å from its place on the clean face. So the hole may be more reactive than a site that was never filled."]}}}, "precursor_on_a_full_layer": {"Cu(111)": {"note": "These take the layer as given, though r²SCAN+rVV10 doesn't show it to stay at 150 or 250 or 350 °C.", "cell": "1.48 nm², with 163 atoms in the slab and its layer, 2×2 k-points and a cutoff of 540 eV", "not_searched": ["The clean face's reaction HfCp(NMe₂)₃ → Hf(NMe₂)₃* + C₅H₅* wasn't searched here."], "whole_molecule": {"held_by": "no bond or hydrogen bond, going by distances", "shortest_distances_Å": {"its Hf to an inhibitor's H": 3.01}, "height_of_its_Hf_above_the_undisturbed_layer's_highest_heavy_atom_Å": 3.9, "bader_charge_of_the_bound_molecule_e": 0.01, "binding_energy_eV": {"r²SCAN+rVV10": -0.66, "rev-vdW-DF2": -0.58, "optB88-vdW": -0.87, "spread": "0.29 eV (44%)"}, "vibrations": "estimated", "desorption": {"log10_rate_constant_per_second": {"r²SCAN+rVV10": [12.5, "at once", "at once"], "rev-vdW-DF2": ["at once", "at once", "at once"], "optB88-vdW": [10.1, 11.9, 13.0]}}}, "fastest_reaction_by_r²SCAN+rVV10_at_250_C": {"equation": "HfCp(NMe₂)₃ → C₁₁H₂₂HfN₃* + H*, by C–H scission", "doubts": ["Some of these results are doubtful; see the notes after them."], "sort": "scission of one of its C–H bonds", "lengths_at_its_top_Å": {"C–H, parting": 2.01}, "barrier_eV": {"r²SCAN+rVV10": 1.18, "rev-vdW-DF2": 1.28, "optB88-vdW": 1.27, "spread": "0.10 eV (8%)"}, "top_eV": {"r²SCAN+rVV10": 0.52, "rev-vdW-DF2": 0.7, "optB88-vdW": 0.41, "spread": "0.29 eV (56%)"}, "reaction_energy_eV": {"r²SCAN+rVV10": 0.39, "rev-vdW-DF2": 0.55, "optB88-vdW": 0.27, "spread": "0.28 eV (72%)"}, "vibrations": "estimated", "log10_prefactor_per_second_at_250_C": 12.2, "notes_on_the_results": {"doubts": ["By r²SCAN+rVV10 at 250 °C its H could return within a second, so its rate holds only if that H is carried off.", "Its product has a HfC₁₁H₂₂N₃ with no bond to the face or the layer. Whether that would stay wasn't calculated.", "The search moved inhibitors by up to 2.5 Å across the face, and the energies include that. No barrier to those moves was calculated, so the layer may block more than this shows."]}}, "log10_rate_of_the_fastest_reaction_per_site_per_second": {"r²SCAN+rVV10": [-8.7, -7.7, -6.9], "rev-vdW-DF2": [-10.9, -9.4, -8.4], "optB88-vdW": [-7.4, -6.6, -6.0], "spread": [3.5, 2.8, 2.4]}, "other_reactions": [{"equation": "HfCp(NMe₂)₃ → Hf(C₅H₅)(NMe₂)₂* + NMe₂*", "doubts": ["Some of these results are doubtful; see the notes after them."], "r²SCAN+rVV10": {"top_eV": 1.71, "reaction_energy_eV": 1.34}, "notes_on_the_results": {"doubts": ["At 250 °C its product mostly falls back.", "The search moved inhibitors by up to 1.7 Å across the face, and the energies include that. No barrier to those moves was calculated, so the layer may block more than this shows."]}}, {"equation": "[C₃H₇O]* + HfCp(NMe₂)₃ → NMe₂* + [C₃H₇O]Hf(C₅H₅)(NMe₂)₂, where the inhibitor's group is in square brackets", "doubts": ["Some of these results are doubtful; see the notes after them."], "r²SCAN+rVV10": {"top_eV": 1.18, "reaction_energy_with_the_by_product_in_the_gas_eV": -0.26}, "notes_on_the_results": {"doubts": ["Its saddle wasn't followed down to the reactants and the products.", "The surface without what leaves was built afresh from the undisturbed layer, which gave a lower form than the search's own. No path to that form was searched."]}}]}, "SiO₂": "It wasn't calculated, since this layer isn't shown to stay at any of these temperatures, by any of the methods."}, "precursor_on_a_layer_with_one_molecule_missing": {"SiO₂": "It wasn't calculated, since this layer isn't shown to stay at any of these temperatures, by any of the methods."}, "comparison": {"about": "These are calculated steps on ideal slabs, and no forecast of whether or where a film grows, even where the methods agree. A rule that we built on such steps called 22 of 50 published cases of selective deposition rightly (44%), where always saying “no selectivity” gets 25. What follows comes from the same states as the rates above. The precursor's uptake is how often an empty site gains it for at least a second. Where the bound molecule stays that long, every collision is assumed to count, less any that a calculated saddle before that state turns back. Otherwise it's the collisions times the chance of its likeliest reaction that leaves its central atom there. It has a range where a product can fall back or carry that atom off, or where the whole molecule, if it ignored its neighbours, would fill most sites but leaves within a second, as the further step that uses that state up takes a second or no time. Where r²SCAN+rVV10 has a by-product leave within that second, its calculated exit is the further step, and gives no range. By our own criterion the inhibitor stays where a lone molecule takes the layer's form within 100 s at 100 Pa, and then can't return to the gas within a second. A form that loses an H to a metal, or an acidic one to a bare metallic nitride's N or a metal's adsorbed O (whose hop to the metal is assumed), stays instead unless it's over 0.2 eV uphill in free energy, with that H adsorbed or gone as H₂ at 0.1 Pa, and always where we lack the H's energy. The layer is then taken to be complete, unless heat removes one of its molecules, or takes one over the top of a scission on a metal (other than a β hydrogen's), within a second, which may only thin it, and the precursor then has no rate. Nor has it where a form that wouldn't last crosses such a top, or loses one of two fragments other than H, sooner than it returns to the gas. Otherwise, where no form stays the surface is taken to be clean, though a few molecules may still break there, and where only another form does, whose layer wasn't calculated, the precursor has no rate. A layer is full by our own cut-off on what a further molecule gains, and a missing molecule's site is as it was before the inhibitor came. Further bonds, cross-links and reactions of a molecule's leftover ligands are left out, and only a few sorts of loss were searched. A form that has given off a by-product is assumed not to return, though on a hydroxylated oxide it might, by taking a neighbouring OH's proton.", "the_inhibitor's_fate": {"Cu(111)": {"r²SCAN+rVV10": ["thins or decomposes", "thins or decomposes", "thins or decomposes"], "rev-vdW-DF2": ["reacts too slowly to stay", "reacts too slowly to stay", "doesn't stay"], "optB88-vdW": ["reacts too slowly to stay", "reacts too slowly to stay", "thins or decomposes"]}, "SiO₂": {"r²SCAN+rVV10": ["doesn't stay by the paths that were found", "doesn't stay by the paths that were found", "has no known fate (its layer's energies and a lone molecule's disagree)"], "rev-vdW-DF2": ["doesn't stay by the paths that were found", "doesn't stay by the paths that were found", "has no known fate (its layer's energies and a lone molecule's disagree)"], "optB88-vdW": ["doesn't stay by the paths that were found", "has no known fate (its layer's energies and a lone molecule's disagree)", "has no known fate (its layer's energies and a lone molecule's disagree)"], "HSE06-D3(BJ)": ["doesn't stay by the paths that were found", "doesn't stay by the paths that were found", "doesn't stay by the paths that were found"], "ωB97M-V": ["doesn't stay by the paths that were found", "doesn't stay by the paths that were found", "doesn't stay by the paths that were found"]}}, "log10_of_the_precursor's_uptake_on_Cu(111)_over_that_on_SiO₂": {"without the inhibitor": {"r²SCAN+rVV10": [0.0, -0.1, -0.8], "rev-vdW-DF2": [-1.6, -2.5, -3.1], "optB88-vdW": [-0.1, -0.8, -1.6], "spread": [1.6, 2.4, 2.3]}}, "at_250_C": {"the inhibitor": "By r²SCAN+rVV10, on Cu(111) the inhibitor thins or decomposes, and on SiO₂ it doesn't stay by the paths that were found. On Cu(111) the layer's form lasts only if the H that it loses is carried off. On Cu(111) heat removes a better-held molecule of the layer in about 10^-4 s (C₃H₇O* → C₃H₆O + H*, +1.1 eV). What that leaves can differ from the calculated gap. On Cu(111) H₂O removes a better-held molecule of the layer in about 10^-2 s (C₃H₇O* + H₂O → iPrOH + OH*, +0.5 eV). What that leaves can differ from the calculated gap. On SiO₂ the inhibitor would react in about 10^3.1 s, so a longer dose or a slightly lower barrier would leave some of it. By rev-vdW-DF2 and optB88-vdW, on Cu(111) it reacts too slowly to stay. By optB88-vdW, on SiO₂ it has no known fate (its layer's energies and a lone molecule's disagree).", "without the inhibitor": "By r²SCAN+rVV10, on Cu(111) the precursor is taken up by reacting (HfCp(NMe₂)₃ → C₁₁H₂₂HfN₃* + H*, by C–H scission), at about 10^4 s⁻¹. On Cu(111) that holds only if the H that it loses doesn't return, which is unlikely unless it reacts further, as the step is uphill in free energy even with that H gone as H₂. On SiO₂ the precursor is taken up by reacting (O–H* + HfCp(NMe₂)₃ → O–Hf(C₅H₅)(NMe₂)₂* + HNMe₂), at about 10^4 s⁻¹. Its calculated uptake is within tenfold on the two by r²SCAN+rVV10 and optB88-vdW, but at least tenfold faster on SiO₂ by rev-vdW-DF2. It's over 1 s⁻¹ on both by all 3 methods."}}, "run_times": {"about": "Measured hours of all the calculations that this pair draws on, most of which other records share. A card is a GPU.", "programs": ["dft", "dft", "PET-MAD-S 1.6.0", "dft-python", "simple-dftd3 1.7"], "r²SCAN+rVV10": {"core_hours": 3108.36, "card_hours": 0.39}, "rev-vdW-DF2": {"core_hours": 340.96}, "optB88-vdW": {"core_hours": 271.66}, "HSE06-D3(BJ)": {"core_hours": 9.34, "card_hours": 0.12}, "ωB97M-V": {"core_hours": 26.33, "card_hours": 0.24}, "searches, and other runs": {"core_hours": 1051.83, "card_hours": 0.29}}}